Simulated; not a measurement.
{"formula": "AlAs", "crystal": "AlAs", "space_group": "F-43m", "property": "how much a point defect lowers the lattice thermal conductivity", "of": {"defect": "B on As's site", "site": "4c (0.25, 0.25, 0.25)", "charge": 0, "unpaired_electrons": 2, "guest's_distance_from_that_site_in_r²SCAN_Å": 0.08, "masses_amu": {"B": 10.8, "As": 74.9}, "1e20_per_cm3_as_percent_of_the_atoms": 0.23}, "series": ["Defects on As's site in AlAs, at a charge of 0, as scatterers of heat", "B on As's site in AlAs, at each charge, as a scatterer of heat", "B on As's site in different crystals, at a charge of 0, as a scatterer of heat"], "method": {"programs": "VASP 6.6.1 for the forces, phono3py 4.13 for three-phonon scattering and the Boltzmann equation, FourPhonon 1.3 for four-phonon scattering, and our own scripts for the sum over the three lowest branches, isotope scattering (by Tamura's formula), relaxations, force constants and T-matrix", "steps": ["The defect's spin and starting structure were taken from a separate search of ours in VASP, among several structures.", "It was relaxed in r²SCAN in supercells of 64 and 216 sites, and from r²SCAN's structure in HSE06 and in PBEsol in 64, each at that method's own lattice constants, with its spin held. Since one k-point can distort a defect in the small supercell, r²SCAN relaxed it there with 4 symmetric ones, and the force that one alone then leaves was taken out of the other two methods' relaxations. Its distances and stretching constants are given for the large supercell in r²SCAN, and for the small one in the other two. ", "In each of those, force constants were calculated for the guest and its first neighbours, and for any far-moved or spin-bearing atoms and their neighbours, by moves of ±0.02 Å, with symmetry used for equivalent atoms. In r²SCAN's small supercell that was done for the nearest 17 atoms, out to about the second neighbours, and every method takes the outer ones' part from there. HSE06 and PBEsol take the change from the small supercell to the large one from r²SCAN. Further out, to about 11 Å, the change in the force constants comes from the defect's strain and the pure crystal's third-order constants.", "Each phonon's rate of scattering is the T-matrix's, which holds to all orders for one defect in an endless crystal (after Mingo and others, 2010). It's averaged over the defect's orientations, multiplied by the concentration, and added to the phonon's other rates. A rate that is given for a frequency is a weighted mean over the phonons within about 12% of it, each scaled to it as the fourth power (or within about 20% and as the square, for the pure crystal's). So near a sharp resonance it can be far from the rate at that very frequency. Mass and bonds interfere, so their separate parts don't add up to the whole. A resonance here is a frequency at which one scattering channel's phase shift rises through an odd multiple of π/2, where that channel scatters as strongly as it can. It may be sharp or very broad, and is counted only if the shift goes on by at least 0.1π before it falls back. The shifts are found with the crystal's spectrum smoothed over about 0.2% of its highest frequency, so a resonance that needs a sharper feature of that spectrum, such as a flat band's edge, isn't counted. In 200 tests on coarser grids of frequencies and wavevectors, 96% gave the same result within 3%. In the others the lowest resonance moved by up to 60%, or was found on only one grid.", "The pure crystal was relaxed in each method, at 0 K and with no thermal expansion. HSE06's was relaxed in r²SCAN with the hybrid's change in the forces and stress added, as found in a supercell of 64 atoms.", "Its harmonic force constants come from moving each atom by ±0.02 Å, in r²SCAN in a supercell of 216 atoms. HSE06's and PBEsol's are those, plus the method's own difference from r²SCAN in 64 atoms. Each supercell has one k-point, away from Γ, and a cutoff of 420 eV. The dipoles' long-range part has VASP's Born charges in PBEsol, and the electronic permittivity in r²SCAN from our DFT code. It's multiplied by 0.99 in HSE06 and 0.89 in PBEsol, as fitted to their distant force constants.", "Its third- and fourth-order constants were fitted to the forces in small, randomly shaken supercells, in r²SCAN and in PBEsol. HSE06 has no fit of its own. It takes r²SCAN's, with the third order multiplied by 1.01, the ratio of the two methods' cubic forces in one shaken supercell.", "The conductivity is the lattice's alone, with three-phonon, four-phonon and natural isotope scattering, and is a mean over directions unless one is named. Relaxation times were summed over a mesh of 29,791 wavevectors, except in the three lowest branches, which our own script summed over 6,000 distinct ones that crowd towards Γ. There the three- and four-phonon rates are interpolated, with the three-phonon ones near Γ calculated on meshes two and four times as fine. For longer waves than were calculated, both are taken to fall as the square of the frequency. What the full solution of the Boltzmann equation adds to the relaxation times' result was taken from a mesh of 9,261 wavevectors, and the tunnelling between branches was added."], "known_error": "This method missed our pass mark against measurements at 300 K. For 11 impurities that give few free carriers, r²SCAN's added thermal resistivity is typically off by a factor of 1.6, either way, where the mark was 1.5. The worst three are off by 2.5 to 3, and the conductivity itself typically by 22%. Of 21 pairs of their samples that differ clearly, 15 are in the right order. A twelfth impurity gave no result. The change in the force constants is cut off beyond the nearest atoms, in every method alike. Against r²SCAN's own forces for a frozen sound wave, on ten dopants, that put the bonds' part of the scattering off by about 10% in the middle of the acoustic band, and by a typical factor of 1.5 (2.7 at worst) at the lowest frequencies tested, either way. Against published calculations of 12 defects, r²SCAN's added resistivity is within 40% for nine. For three shallow dopants it's about two to four times smaller than theirs, which we haven't explained."}, "results": {"r²SCAN": {"mean_conductivity_at_300_K_W_per_m_K": {"pure": 99.9, "1e17 per cm³": 98.4, "1e18 per cm³": 90.7, "1e19 per cm³": 61.8, "1e20 per cm³": 20.0, "1e21 per cm³": 4.03}, "defects_per_cm3_that_lower_it_by": {"a tenth": 1.1e+18, "half": 1.8e+19}, "with_1e20_defects_per_cm3": {"fall_at_300_K_percent": 80, "added_thermal_resistivity_at_300_K_m_K_per_kW": 40, "conductivity_at_300_K_with_part_of_the_scattering_W_per_m_K": {"the change of mass alone": 58.2, "the change of the bonds alone": 21.8}, "other_conductivities_W_per_m_K": {"at 200 K": {"pure": 173, "with_defects": 23.4}, "at 400 K": {"pure": 68.4, "with_defects": 17.6}, "at 600 K": {"pure": 39.9, "with_defects": 14.2}, "with boundaries that limit free paths to 20 nm, at 300 K": {"pure": 9.52, "with_defects": 6.11}, "with boundaries that limit free paths to 100 nm, at 300 K": {"pure": 27.6, "with_defects": 11.0}, "with boundaries that limit free paths to 1000 nm, at 300 K": {"pure": 68.7, "with_defects": 15.7}}, "below_which_half_of_the_heat_is_carried_by_relaxation_times_at_300_K": {"frequency_THz": {"pure": 2.5}, "free_path_nm": {"pure": 350}}, "mean_scattering_rates_of_phonons_at_300_K_per_ns": {"0.5 THz": {"by_the_defects": 3.8, "by_their_mass_alone": 0.011, "by_their_bonds_alone": 3.8, "in_the_pure_crystal": 1.0}, "1 THz": {"by_the_defects": 730, "by_their_mass_alone": 0.18, "by_their_bonds_alone": 740, "in_the_pure_crystal": 3.3}, "1.5 THz": {"by_the_defects": 140, "by_their_mass_alone": 0.92, "by_their_bonds_alone": 130, "in_the_pure_crystal": 4.8}, "2 THz": {"by_the_defects": 72, "by_their_mass_alone": 3.1, "by_their_bonds_alone": 70, "in_the_pure_crystal": 7.1}, "3 THz": {"by_the_defects": 79, "by_their_mass_alone": 20, "by_their_bonds_alone": 77, "in_the_pure_crystal": 18}, "4 THz": {"by_the_defects": 130, "by_their_mass_alone": 63, "by_their_bonds_alone": 82, "in_the_pure_crystal": 54}}}, "lowest_resonance": {"frequency_THz": 1.0}, "the_guest's_neighbours": [{"to": "1 Al", "distance_Å": 2.12, "stretching_constant_eV_per_Å2": 8.0}, {"to": "3 Al", "distance_Å": 2.2, "stretching_constant_eV_per_Å2": 3.2}], "As's_neighbours_in_the_pure_crystal": [{"to": "4 Al", "distance_Å": 2.46, "stretching_constant_eV_per_Å2": 5.8}], "principal_stiffnesses_against_moving_that_atom_alone_eV_per_Å2": {"B": [6.4, 6.4, 12.3], "As in the pure crystal": [11.1, 11.1, 11.1]}}, "HSE06": {"no_result": "Set in the endless crystal, the defect's force constants in HSE06 leave one distortion unstable, though the supercell showed no clear instability. So it lies too near an instability for harmonic scattering rates."}, "PBEsol": {"mean_conductivity_at_300_K_W_per_m_K": {"pure": 70.6, "1e17 per cm³": 70.4, "1e18 per cm³": 68.4, "1e19 per cm³": 55.2, "1e20 per cm³": 25.6, "1e21 per cm³": 8.41}, "defects_per_cm3_that_lower_it_by": {"a tenth": 3.6e+18, "half": 4.6e+19}, "with_1e20_defects_per_cm3": {"fall_at_300_K_percent": 64, "added_thermal_resistivity_at_300_K_m_K_per_kW": 25, "conductivity_at_300_K_with_part_of_the_scattering_W_per_m_K": {"the change of mass alone": 47.0, "the change of the bonds alone": 29.5}, "other_conductivities_W_per_m_K": {"at 200 K": {"pure": 122, "with_defects": 34.3}, "at 400 K": {"pure": 48.3, "with_defects": 20.8}, "at 600 K": {"pure": 28.2, "with_defects": 15.3}, "with boundaries that limit free paths to 20 nm, at 300 K": {"pure": 8.2, "with_defects": 5.45}, "with boundaries that limit free paths to 100 nm, at 300 K": {"pure": 21.5, "with_defects": 9.95}, "with boundaries that limit free paths to 1000 nm, at 300 K": {"pure": 47.8, "with_defects": 16.7}}, "below_which_half_of_the_heat_is_carried_by_relaxation_times_at_300_K": {"frequency_THz": {"pure": 2.1}, "free_path_nm": {"pure": 310}}, "mean_scattering_rates_of_phonons_at_300_K_per_ns": {"0.5 THz": {"by_the_defects": 0.14, "by_their_mass_alone": 0.014, "by_their_bonds_alone": 0.13, "in_the_pure_crystal": 1.4}, "1 THz": {"by_the_defects": 3.3, "by_their_mass_alone": 0.23, "by_their_bonds_alone": 3.1, "in_the_pure_crystal": 3.4}, "1.5 THz": {"by_the_defects": 32, "by_their_mass_alone": 1.2, "by_their_bonds_alone": 31, "in_the_pure_crystal": 5.1}, "2 THz": {"by_the_defects": 80, "by_their_mass_alone": 4.7, "by_their_bonds_alone": 81, "in_the_pure_crystal": 14}, "3 THz": {"by_the_defects": 120, "by_their_mass_alone": 38, "by_their_bonds_alone": 94, "in_the_pure_crystal": 35}, "4 THz": {"by_the_defects": 110, "by_their_mass_alone": 86, "by_their_bonds_alone": 57, "in_the_pure_crystal": 43}}}, "lowest_resonance": {"frequency_THz": 4.0}, "the_guest's_neighbours": [{"to": "3 Al", "distance_Å": 2.11, "stretching_constant_eV_per_Å2": 6.2}, {"to": "1 Al", "distance_Å": 2.14, "stretching_constant_eV_per_Å2": 6.4}], "As's_neighbours_in_the_pure_crystal": [{"to": "4 Al", "distance_Å": 2.46, "stretching_constant_eV_per_Å2": 5.8}], "principal_stiffnesses_against_moving_that_atom_alone_eV_per_Å2": {"B": [9.4, 9.4, 12.9], "As in the pure crystal": [10.4, 10.4, 10.4]}}}, "agreement": "At 300 K, 1e20 of these defects per cm³ lower the mean conductivity by 80% in r²SCAN and 64% in PBEsol. So the methods roughly agree on the added resistivity, whose largest value is 1.60 times the smallest. Beside that of the As that it replaces, the guest's mean stiffness is 25% lower in r²SCAN and 1% higher in PBEsol. In r²SCAN and PBEsol the change of the bonds alone scatters more than that of mass. The lowest resonance is at 1.0 THz in r²SCAN and 4.0 THz in PBEsol.", "structure": {"host": {"cell_in_Å": {"r²SCAN": {"a": 5.677}, "HSE06": {"a": 5.676}, "PBEsol": {"a": 5.682}}, "sites_in_r²SCAN": [["Al", "4a", 0.0, 0.0, 0.0], ["As", "4c", 0.25, 0.25, 0.25]], "starting_structure": "a measured one from the Crystallography Open Database"}, "the_guest's_place_in_r²SCAN_as_fractions_of_the_cell": [0.258, 0.259, 0.241], "nearby_atoms_in_r²SCAN_in_Å_from_the_guest_with_x_along_a_and_y_in_the_plane_of_a_and_b": [["B", 0.0, 0.0, 0.0], ["Al", 1.23, 1.22, -1.23], ["Al", -1.32, -1.32, -1.16], ["Al", 1.16, -1.32, 1.32], ["Al", -1.32, 1.16, 1.32], ["As", 2.77, 2.77, 0.02], ["As", -0.02, 2.77, -2.77], ["As", 2.77, -0.02, -2.77], ["As", -2.83, -0.05, -2.73], ["As", 2.73, -0.05, 2.83], ["As", 2.73, -2.83, 0.05], ["As", -0.05, -2.83, -2.73], ["As", -2.83, 2.73, 0.05], ["As", -0.05, 2.73, 2.83], ["As", -2.85, -2.85, 0.05], ["As", -0.05, -2.85, 2.85], ["As", -2.85, -0.05, 2.86]]}, "notes": {"on all the methods": ["These values are for this defect alone, spread at random, with no clusters or precipitates. The higher concentrations may be far more than the crystal can dissolve.", "Scattering by the defect's spin, or by its hopping between equivalent distortions, is left out.", "In r²SCAN the defect has less symmetry in the small supercell than in the large one. So where HSE06 and PBEsol split neighbours or stiffnesses that are alike in r²SCAN, that's probably their small supercell's doing.", "Spin–orbit coupling is left out.", "In r²SCAN, the added resistivity at 1e20 per cm³ changes by 2% without the finest mesh of wavevectors, by relaxation times, and by 1.1% if the second neighbours' own force constants come from the strain alone.", "The pure crystal's own force constants and scattering rates were calculated once beforehand, in 100 core-hours, which the runs below leave out."], "on r²SCAN": ["Its highest filled level lies only 0.35 eV below the lowest empty one of that spin. The force constants are sensitive to that gap, and phonons may also scatter by exciting the electrons, which is left out."], "on PBEsol": ["Its highest filled level lies only 0.27 eV below the lowest empty one of that spin. The force constants are sensitive to that gap, and phonons may also scatter by exciting the electrons, which is left out."]}, "run_times": ["r²SCAN relaxation in VASP, 4 runs (64 to 216 atoms): 692 to 2,055 s each on 32 vCPUs (AMD EPYC, Intel Xeon).", "r²SCAN relaxation in VASP (64 atoms): 98 s on 16 vCPUs (AMD EPYC).", "r²SCAN force constants in VASP, 3 runs (64 atoms): 551 to 1,790 s each on 16 vCPUs (AMD EPYC).", "the change in the force constants, and the supercell's stability, 4 runs: 1 to 4 s each on 4 vCPUs (AMD EPYC, Intel Xeon).", "r²SCAN force constants in VASP, 3 runs (216 atoms): 1,851 to 2,660 s each on 32 vCPUs (AMD EPYC, Intel Xeon).", "the T-matrix, and the Boltzmann equation in phono3py, 2 runs: 285 to 465 s each on 16 vCPUs (AMD EPYC, Intel Xeon).", "the scattering's phase shifts, for any resonances, 2 runs: 93 to 97 s each on 16 vCPUs (AMD EPYC).", "HSE06 relaxation in VASP (64 atoms): 1,363 s on 16 vCPUs (AMD EPYC).", "HSE06 single point, with the orbitals' phases, in VASP (64 atoms): 350 s on 16 vCPUs (Intel Xeon).", "HSE06 force constants in VASP, 4 runs (64 atoms): 1,367 to 1,538 s each on 16 vCPUs (AMD EPYC, Intel Xeon).", "the T-matrix, and the Boltzmann equation in phono3py, with no result: 28 s on 16 vCPUs (AMD EPYC).", "PBEsol relaxation in VASP (64 atoms): 278 s on 16 vCPUs (AMD EPYC).", "PBEsol force constants in VASP (64 atoms): 838 s on 16 vCPUs (AMD EPYC)."]}